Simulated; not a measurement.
{"fragment": "Zr(CH3)F3", "formula": "ZrCH3F3", "face": "D0₂₃-ZrAl₃(110)", "about": "Part of a network of reactions for the thermal atomic layer deposition of ZrAl3 on itself. The slab was cut from the crystal at rev-vdW-DF2's lattice (a = 4.007, c = 17.296 Å), and is 8.6 Å thick, with its lowest 57% of atoms held and Al outermost. In rev-vdW-DF2 it had the lowest surface energy of 26 endings of 5 low-index faces that aren't polar, each in its smallest cell, at chemical potentials midway between those of the film's equilibria with its two neighbouring solids. In rev-vdW-DF2's tests of this slab with Cl, CO and an adatom, a finer k-mesh than the energies' moved an energy of adsorption by up to 0.03 eV (1.9%), a wider cell (where the site was the same) by 0.01 eV (0.7%), and more held layers by 0.05 eV (3.6%), where the percentages are of those energies' mean size. The film is taken to be this form of the crystal, though it may grow in another, or be amorphous.", "method": "Plane-wave PAW DFT. rev-vdW-DF2 made the structures and vibrations, from starts that learned potentials proposed, and r²SCAN+rVV10, optB88-vdW and RPBE are single points on those structures. optB88-vdW is close kin to rev-vdW-DF2, so their agreement shows little, and RPBE has no dispersion, so it binds large fragments too weakly. A star marks what is adsorbed. Each fragment is alone in its cell on a clean face, where a film that grows is crowded and rough. Energies are electronic, with no zero-point energy unless they say so. The slab is Al66Zr18, with its lowest 48 atoms held, in a cell of 1.47 nm² by 25 Å, with a dipole correction. Its k-mesh is 2×2 shifted for structures and 3×3 shifted for energies, which are extrapolated from a Gaussian smearing of 0.2 eV. Each energy had a search for lower electronic states. rev-vdW-DF2's also tested for a magnet, and the other methods have spin only where it found one. Free molecules and solids were relaxed in rev-vdW-DF2 too, in cells and meshes of their own, and each method has one cutoff for them and the slab. Atoms count as bonded within 1.22 times the sum of their covalent radii plus 0.1 Å, and hollows of different stacking aren't told apart. Wavenumbers are with the slab held still, so by the reduced mass the stretch of a bond to one of its atoms is too low, by up to about half where that atom is much the lighter.", "search": "The learned potential PET-MAD relaxed 112 starts, which were made by docking it at random sites. It then tried 96 changes to the lowest. Another learned potential relaxed 144 more starts. DFT relaxed 5 of the proposed structures.", "known_errors": ["Against 9 binding energies of H, O and small molecules on Ru, Rh and Ir, derived from measurements, the mean absolute error was 0.33 eV (29% of the mean size) in rev-vdW-DF2, 0.49 (43%) in r²SCAN+rVV10, 0.33 (29%) in optB88-vdW and 0.29 (25%) in RPBE. In rev-vdW-DF2, all of them were too strong. RPBE's error is mostly that of NH₃ and two alkanes, which it binds too weakly or not at all. In rev-vdW-DF2, 7 differences between them of over 0.2 eV (0.61 on average) were 25% off, and 100% had the right sign. So rev-vdW-DF2 missed our pass mark (0.2 eV and 25%, with differences under 50% off and 85% right in sign). Trends between faces are barely tested. No measured case had a halogen, a precursor or a large ligand, or was on Mo or a compound.", "In all 26 whole reactions that were checked against tabulated enthalpies (of metal halides, carbonyls and RuO₄), all four methods put the way from the gaseous precursor to the film too far uphill, by a mean 1.6 to 1.9 eV a molecule (47% to 57% of the mean size). Their spread doesn't show this error, and how it's shared among the steps is unknown.", "A random 75 early fragments were searched again, about three times as hard and from another seed. In rev-vdW-DF2 that found a state over 0.1 eV lower (3% of a mean formation energy) in 6 of them, by at most 0.8 eV. The larger ones among them had had about 50 to 65 starts on PET-MAD, where later ones have 112."], "first_starts_that_became_something_else_on_PET-MAD": {"ZrF3* + CH3*": 1, "Zr(CH3)F2* + F*": 1}, "formation_energy_eV": {"reaction": "Zr(solid) + CH4(g) + 3 HF(g) → Zr(CH3)F3* + 2 H2(g)", "rev-vdW-DF2": -6.28, "r²SCAN+rVV10": -6.82, "optB88-vdW": -6.6, "RPBE": -5.15, "range": "1.67 eV, 27% of their mean size (0.54 eV without RPBE)", "signs": "agree"}, "in_rev-vdW-DF2": {"bonded": "Zr to 4 Al and 1 Zr; C to 1 Al; F to 1 Al (×3)", "bonds_to_the_slab_Å": {"Zr1–Zr(s)": [2.9], "Zr1–Al(s)": [2.92, 3.0, 3.02, 3.03], "C2–Al(s)": [2.19], "F6–Al(s)": [1.91], "F7–Al(s)": [1.89], "F8–Al(s)": [1.92]}, "own_bonds_Å": {"Zr1–C2": 2.39, "C2–H3": 1.11, "C2–H4": 1.1, "C2–H5": 1.11, "Zr1–F6": 2.11, "Zr1–F7": 2.13, "Zr1–F8": 2.11}, "bader_charge_e": -1.78, "bader_charges_e": {"Zr1": 1.52, "C2": -0.76, "H3": -0.0, "H4": 0.04, "H5": 0.02, "F6": -0.87, "F7": -0.87, "F8": -0.86}, "work_function_eV": {"clean": 4.21, "with_it": 3.97}, "d_band_centre_of_the_bonded_atoms_when_clean_eV": 1.24, "largest_move_of_a_slab_atom_Å": 0.17, "poses_and_their_eV_above_it_on_the_structures_mesh": [["Zr to 4 Al and 1 Zr; C to 1 Al; F to 1 Al (×3)", 0.0], ["Zr to 5 Al; C to 1 Al; F to 1 Al (×3)", 0.26], ["Zr to 5 Al; C to 1 Al; F to 1 Al (×2)", 0.4]], "structure_Å": "Zr1 0.00 0.00 1.40; C2 -2.25 0.03 2.20; H3 -1.75 0.62 3.00; H4 -3.31 0.29 2.33; H5 -2.20 -1.05 2.46; F6 0.17 -2.09 1.65; F7 2.11 -0.11 1.65; F8 -0.07 2.07 1.83; Zr(s) -0.11 0.13 -1.50; Al(s) -0.57 2.63 0.06; Al(s) -2.55 0.56 0.10; Al(s) 2.56 -0.35 -0.17; Al(s) 0.43 -2.53 -0.19"}, "run_times": ["a search for a fragment's poses with the learned potential PET-MAD (92 atoms): 561 s on 16 vCPUs (AMD EPYC).", "relaxations with a learned potential, and not DFT (92 atoms): 45 s on one shared H100.", "rev-vdW-DF2 relaxation of a slab, 6 runs (84 to 92 atoms): 34 to 431 s each on 16 vCPUs (AMD EPYC, Intel Xeon).", "rev-vdW-DF2 single point on a slab, with a search for lower electronic states, 3 runs (84 to 92 atoms): 63 to 272 s each on 16 vCPUs (AMD EPYC, Intel Xeon).", "r²SCAN+rVV10 single point on a slab, with a search for lower electronic states, 2 runs (84 to 92 atoms): 99 to 347 s each on 16 vCPUs (AMD EPYC, Intel Xeon).", "optB88-vdW single point on a slab, with a search for lower electronic states, 2 runs (84 to 92 atoms): 39 to 56 s each on 16 vCPUs (AMD EPYC).", "RPBE single point on a slab, with a search for lower electronic states, 2 runs (84 to 92 atoms): 31 to 55 s each on 16 vCPUs (AMD EPYC, Intel Xeon).", "rev-vdW-DF2 force constants of an adsorbate by finite differences in the DFT code, 2 runs (92 atoms): 272 to 333 s each on 16 vCPUs (AMD EPYC)."]}